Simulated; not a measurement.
{"formula": "Ba5(PO4)3F", "space_group": "P6_3/m", "property": "surface energy and band edges", "of": {"face": "(1 0 -1 1)", "termination": "O, with Ba at 0.32 Å and O at 0.90 Å beneath it as cut"}, "method": {"name": "r²SCAN on a slab", "program": "dft"}, "notes": ["The cut isn't flat, but goes round some atoms.", "The cut breaks 13.4 Ba–O (2.74 to 2.90 Å) and 1.7 Ba–F (2.55 Å) bonds per nm², for the two new faces together.", "The slab is bare and stoichiometric. A learned potential (PET-OMat) chose its cut and starting positions, from which r²SCAN relaxed it.", "The remaining notes are on the crystal's structure and ground state.", "The gap in r²SCAN is typically 20 to 30% too narrow, by our tests."], "caution": "Some of these results are doubtful; see the notes after them.", "values": {"surface_energy_J_per_m2": null, "ionisation_energy_eV": null, "electron_affinity_eV": null}, "structure": {"cell": {"a": 10.186, "c": 7.757}, "sites": [["Ba", "4f", "1/3", "2/3", 0.0001], ["Ba", "6h", 0.2597, 0.0193, 0.25], ["P", "6h", 0.0339, 0.6317, 0.25], ["O", "6h", 0.1194, 0.5417, 0.25], ["O", "6h", 0.4797, 0.3406, 0.25], ["O", "12i", 0.0812, 0.7339, 0.0881], ["F", "2a", 0, 0, 0.25]], "relaxed_in": "r²SCAN", "starting_structure": "a calculated one from the Materials Project", "slab": {"atoms": 84, "thickness_A": 11.7, "surface_cell": {"a": 10.19, "b": 12.8, "gamma": 66.6}}}, "ground_state": {"method": "r²SCAN", "program": "dft", "energy_above_hull_meV_per_atom": 0, "magnetic_order": "none"}, "notes_on_the_results": {"notes": ["More than 3.5 Å below the face, neighbouring atoms move 0.5 Å against each other as the slab relaxes, so it may no longer be a piece of this crystal. So its figures are unreliable, and none is given as a value.", "The remaining notes are on the crystal's structure and ground state.", "The crystal's relaxation began in space group P6_3 with 42 atoms in the primitive cell, and ended within 0.03 Å of the higher symmetry of space group P6_3/m."], "on_the_method": {"known_error": "None applies, since it gives no value."}}, "run_times": {"this_property": ["The learned potential PET-OMat, first guess at the structure, which DFT may not use (42 atoms): 14 s on 4 vCPUs (AMD EPYC).", "The learned potential PET-OMat, screening and relaxations of candidate slabs, 4 runs: from 4.1 min (at most 128 atoms, 1 face) to 12 min (at most 200 atoms, 5 faces) on 16 vCPUs, summing to 32 min.", "r²SCAN relaxation in a fixed cell, 5 runs (cell with vacuum): from 61 s (84 atoms, 4 k-points, 5 steps) to 2.4 min (84 atoms, 4 k-points, 8 steps) on 16 vCPUs, summing to 7.8 min.", "r²SCAN single point, 7 runs (cell with vacuum): from 27 s (84 atoms, 4 k-points) to 2.1 min (126 atoms, 6 k-points) on 16 vCPUs (Intel Xeon), summing to 6.8 min.", "r²SCAN single point, 3 runs (42 atoms): from 43 s (16 k-points) to 2.2 min (30 k-points) on 4 vCPUs (Intel Xeon), summing to 4.7 min.", "r²SCAN single point with band energies, 2 runs (126 atoms, cell with vacuum): 3.1 min (4 k-points, bands at 6 k-points) and 11 min (6 k-points, bands at 17 k-points) on 16 vCPUs (Intel Xeon).", "r²SCAN single point with band energies (42 atoms, 12 k-points, bands at 1 k-point): 27 s on 4 vCPUs (Intel Xeon).", "HSE06 single point, 3 runs: from 65 s (42 atoms, 12 k-points) to 3.4 min (84 atoms, 2 k-points, cell with vacuum) on 16 vCPUs (Intel Xeon), summing to 6.1 min.", "Together these used 18 vCPU-hours.", "These runs were for 3 cuts of its faces together."]}}